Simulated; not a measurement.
{"formula": "NaCd2GaTe4", "space_group": "I-42m", "property": "relaxed structure and formation energy", "method": {"name": "r²SCAN+rVV10", "program": "dft"}, "notes": ["A learned potential took the relaxation's first steps, and DFT finished it. No distortion of lower symmetry was looked for, except any that an order of spins or orbitals brings, so the crystal may be unstable against one.", "The values with spin–orbit coupling rest on a further run, with no atom moved. All the others leave it out.", "The hull is built from a list of measured and predicted phases of these elements, in the same method. Most of those were relaxed by a learned potential and then loosely by DFT, which in a few left the potential's cell as it was.", "The formation energy is relative to bcc Na, hcp Cd, α-Ga and trigonal Te.", "Our list of phases has no other structure of this formula, so none was compared.", "The gap in r²SCAN+rVV10 is typically 20 to 30% too narrow, by our tests.", "With spin–orbit coupling a gap in r²SCAN+rVV10 is usually too narrow, so it needn't be nearer the real one than the gap without."], "structure": {"cell": {"a": 6.752, "c": 11.956}, "sites": [["Na", "2a", 0, 0, 0], ["Cd", "4d", 0, 0.5, 0.25], ["Ga", "2b", 0, 0, 0.5], ["Te", "8i", 0.2263, 0.2263, 0.3773]], "relaxed_in": "r²SCAN+rVV10", "before_relaxation": {"source": "a calculated one from the Alexandria database", "space_group": "I-42m", "cell": {"a": 6.816, "c": 12.285}, "sites": [["Na", "2a", 0, 0, 0], ["Cd", "4d", 0, 0.5, 0.25], ["Ga", "2b", 0, 0, 0.5], ["Te", "8i", 0.2265, 0.2265, 0.377]]}}, "values": {"formation_energy_eV_per_atom": -0.584, "energy_above_hull_meV_per_atom": 27, "cohesive_energy_eV_per_atom": 2.69, "band_gap_eV": 1.4, "gap_is_direct": true, "least_direct_gap_eV": 1.4, "density_g_per_cm3": 5.04, "volume_Å3_per_atom": 34.07, "magnetic_order": "none", "formation_energy_with_spin_orbit_eV_per_atom": -0.578, "band_gap_with_spin_orbit_eV": 1.2, "least_direct_gap_with_spin_orbit_eV": 1.2, "dimensions_of_bonding": 3, "is_polar": false, "nearest_neighbours_Å": {"Ga–Te": 2.61, "Cd–Te": 2.84, "Na–Te": 3.0}, "neighbours": {"Na": "4 Te at 3.00 Å [NaTe₄ tetrahedron, angles 104 to 121°]", "Cd": "4 Te at 2.84 Å [CdTe₄ tetrahedron, angles 107 to 115°]", "Ga": "4 Te at 2.61 Å [GaTe₄ tetrahedron]", "Te": "1 Ga at 2.61 Å, 2 Cd at 2.84 Å and 1 Na at 3.00 Å"}, "lowest_mixture_of_other_formulas": [{"formula": "CdTe", "space_group": "F-43m", "share_of_atoms": 0.375, "formation_energy_eV_per_atom": -0.517, "structure_is_from": "the Materials Project"}, {"formula": "NaGa3Te5", "space_group": "R32", "share_of_atoms": 0.375, "formation_energy_eV_per_atom": -0.561, "structure_is_from": "the Materials Project"}, {"formula": "Na4Cd3Te5", "space_group": "Pnma", "share_of_atoms": 0.25, "formation_energy_eV_per_atom": -0.829, "structure_is_by_analogy": true}], "energy_above_that_mixture_meV_per_atom": 27}, "notes_on_the_results": {"notes": ["Through its 4 Te, Na shares corners with 8 Cd and 4 Ga. Through its 4 Te, Cd shares corners with 4 Na, 4 Cd (Cd–Te–Cd 114°) and 4 Ga. Through its 4 Te, Ga shares corners with 4 Na and 8 Cd.", "No moments survive from a start with parallel spins.", "The band gap is direct, at Γ."], "on_the_method": {"known_error": "On compounds with a large volume per atom in our tests, it missed measured formation enthalpies by 0.06 eV per atom and volumes by 1.7% on average. Its competing phases and elements may have used any of our builds. Put on one zero, their energies agreed within 0.13 meV per atom in nine of ten, but about one magnetic run in fifty ended in another state."}}, "run_times": {"relaxation_and_ground_state": ["The learned potential PET-MAD, first guess at the structure, which DFT may not use (8 atoms): 10 s on 4 vCPUs (AMD EPYC).", "r²SCAN+rVV10 single point, 3 runs (8 atoms): from 6 s (3×3×3 k-mesh) to 22 s (32 k-points, spin-polarised) on 4 vCPUs, summing to 37 s.", "r²SCAN+rVV10 relaxation (8 atoms, 32 k-points, 5 steps): 11 s on 4 vCPUs (AMD EPYC).", "r²SCAN+rVV10 single point with band energies, 2 runs (8 atoms, 32 k-points): 7 s (bands at 3 k-points) and 20 s (bands at 39 k-points) on 4 vCPUs.", "r²SCAN+rVV10+SOC single point with band energies, 2 runs (8 atoms, 3×3×3 k-mesh): 10 s (bands at 7 k-points) and 12 s (with a search for the band edges over many further k-points) on 16 vCPUs (Intel Xeon).", "Together these used 12 vCPU-minutes."]}}